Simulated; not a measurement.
{"series": "XPS lines: O in place of N, in a stack of amorphous HfO₂ between TiN(001) electrodes, by its depth", "what_changes": "its depth. The atom with the hole differs too, as each member says", "about": "These values are gathered from the members' own records, and the series may have further members that aren't given here. A pair of members is compared in the methods that have both. The methods disagree on it if two put it in opposite orders, each by more than any stated margin, and it's otherwise too close to tell if one is within that margin. Signs are counted likewise. A percentage is null where the mean size is within the margin. Agreement between methods doesn't show that they're right.", "quantities": [{"quantity": "the added atom's O 1s binding energy from the Fermi level, in eV", "methods_and_checks": ["XPS binding energies by ΔSCF in VASP 6.6.1, with plane waves to 420 eV and PAW potentials, in the meta-GGA r²SCAN, the meta-GGA LAK and the GGA PBEsol, each self-consistent. A binding energy is the total energy with one core electron taken from one atom, less the ground state's, with the atoms held. The valence electrons relax about the hole. The hole is spherical and has no spin, and the other core electrons are frozen, so there are no multiplets, spin–orbit splittings, satellites or widths. The structures were relaxed beforehand in our DFT code's r²SCAN. The runs have the one k-point (¼, ¼, 0), 0.2 eV of Gaussian smearing and no spin. The electron goes to the Fermi level, so the cell stays neutral. The hole's periodic images are removed by this study's own model of a Gaussian charge between grounded plates, with the oxide's calculated optical permittivity. The metal's electrons screen the hole, partly on its own atom, whose gain is counted in the bands within about 1 eV of the Fermi level. Holes are made only in the metal and within about 5.5 Å of it, since in so small a cell a further one and its images can pull the oxide's conduction band down to the Fermi level. The defect has the lowest form that a search found near its site, from starts that were built by rule or proposed by learned potentials. It's named as it was built, and its bonds show what it became. Only a few of the added and near atoms have a hole. Most near ones were picked for a bond to an added atom or for the largest change of their potential in our DFT code, so they aren't typical. The Fermi level sets its charge. Its own images are removed by that model too, with the static permittivity and a charge that is fitted to the far atoms' levels. Each binding energy is calculated as a difference from the same line in a gas, and put on an absolute scale by the measured O 1s at 539.9 eV in H₂O (as given in Huang, J. Chem. Theory Comput., 20, 7990, 2024). A shift uses no measured value. Against measurements, this study's HSE06 values (r²SCAN's at metals) were off on average by 0.32 eV (28.4%) in 55 shifts of atoms at interfaces or defects (with the right sign in 50 of the 51 of 0.3 eV or more), 0.33 eV (12.1%) in 16 shifts between layers (with the right sign in 16 of the 16 of 0.3 eV or more) and 0.42 eV (42% of a typical shift of 1 eV) in 38 lines counted from another element's or from a metal's Fermi level. Our marks are 25% with nine right signs in ten for each of the first two groups, and 0.5 eV for the third. By those, the first misses. Without GeO₂'s values, whose miss led us to change Ge's PAW file, the first group was 0.29 eV (26.6%) off, and the first misses. 49 more measured values have no calculated one. A measured peak's assignment to a bonding is itself often inferred, and some were measured on another shell, as Ga's and Ge's 3d. Of the shifts in the first two groups, O's 12 were 0.50 eV (32.1%) off. As a test of the frozen core, HSE06's shifts between gas molecules were set against all-electron ΔSCF in PySCF: O 1s was, on average over 15 shifts, 0.02 eV (1%) off. Each value is one atom's, in one small model, and atoms of one bonding differ by a few tenths of an eV in a glass. The core is frozen but for the hole."], "members": [{"member": "O in place of N (built at N60), 4.2 Å into the electrode from the electrode's outer plane at interface 1: O290, added, with bonds to six Ti", "r²SCAN": 531.39, "LAK": 531.39, "PBEsol": 531.44}, {"member": "O in place of N (built at N113), in the electrode's outer plane at interface 1: O290, added, with bonds to five Ti", "r²SCAN": 530.69, "LAK": 530.71, "PBEsol": 530.74}], "agreement": {"margin": 0.1, "all methods": {"on_each_member's_sign": {"agree": 2, "disagree": 0}, "on_each_pair's_order": {"agree": 1, "disagree": 0}}, "LAK against r²SCAN": {"on_each_member's_sign": {"agree": 2, "disagree": 0}, "on_each_pair's_order": {"agree": 1, "disagree": 0}, "mean_difference": 0.01, "mean_absolute_difference_as_percent_of_the_mean_size": 0.0, "mean_absolute_difference_in_changes_between_members_as_percent_of_their_mean_size": 2.9}, "PBEsol against r²SCAN": {"on_each_member's_sign": {"agree": 2, "disagree": 0}, "on_each_pair's_order": {"agree": 1, "disagree": 0}, "mean_difference": 0.05, "mean_absolute_difference_as_percent_of_the_mean_size": 0.0, "mean_absolute_difference_in_changes_between_members_as_percent_of_their_mean_size": 0.0}}}, {"quantity": "the change that the defect makes in an atom's Ti 2p binding energy, in eV", "methods_and_checks": ["XPS binding energies by ΔSCF in VASP 6.6.1, with plane waves to 420 eV and PAW potentials, in the meta-GGA r²SCAN, the meta-GGA LAK and the GGA PBEsol, each self-consistent. A binding energy is the total energy with one core electron taken from one atom, less the ground state's, with the atoms held. The valence electrons relax about the hole. The hole is spherical and has no spin, and the other core electrons are frozen, so there are no multiplets, spin–orbit splittings, satellites or widths. The structures were relaxed beforehand in our DFT code's r²SCAN. The runs have the one k-point (¼, ¼, 0), 0.2 eV of Gaussian smearing and no spin. The electron goes to the Fermi level, so the cell stays neutral. The hole's periodic images are removed by this study's own model of a Gaussian charge between grounded plates, with the oxide's calculated optical permittivity. The metal's electrons screen the hole, partly on its own atom, whose gain is counted in the bands within about 1 eV of the Fermi level. Holes are made only in the metal and within about 5.5 Å of it, since in so small a cell a further one and its images can pull the oxide's conduction band down to the Fermi level. The defect has the lowest form that a search found near its site, from starts that were built by rule or proposed by learned potentials. It's named as it was built, and its bonds show what it became. Only a few of the added and near atoms have a hole. Most near ones were picked for a bond to an added atom or for the largest change of their potential in our DFT code, so they aren't typical. The Fermi level sets its charge. Its own images are removed by that model too, with the static permittivity and a charge that is fitted to the far atoms' levels. Each binding energy is calculated as a difference from the same line in a gas, and put on an absolute scale by the measured Ti 2p₃/₂ at 465.4 eV in TiCl₄ (as given in Kahk, Faraday Discuss., 236, 364, 2022). A shift uses no measured value. Against measurements, this study's HSE06 values (r²SCAN's at metals) were off on average by 0.32 eV (28.4%) in 55 shifts of atoms at interfaces or defects (with the right sign in 50 of the 51 of 0.3 eV or more), 0.33 eV (12.1%) in 16 shifts between layers (with the right sign in 16 of the 16 of 0.3 eV or more) and 0.42 eV (42% of a typical shift of 1 eV) in 38 lines counted from another element's or from a metal's Fermi level. Our marks are 25% with nine right signs in ten for each of the first two groups, and 0.5 eV for the third. By those, the first misses. Without GeO₂'s values, whose miss led us to change Ge's PAW file, the first group was 0.29 eV (26.6%) off, and the first misses. 49 more measured values have no calculated one. A measured peak's assignment to a bonding is itself often inferred, and some were measured on another shell, as Ga's and Ge's 3d. As a test of the frozen core, HSE06's shifts between gas molecules were set against all-electron ΔSCF in PySCF: Ti 2p was, in one shift, 0.29 eV (7%) too large. Each value is one atom's, in one small model, and atoms of one bonding differ by a few tenths of an eV in a glass. The core is frozen but for the hole."], "members": [{"member": "O in place of N (built at N60), 4.2 Å into the electrode from the electrode's outer plane at interface 1: Ti72, bonded to the added O, with bonds to five N and one O", "r²SCAN": -0.04, "LAK": -0.05, "PBEsol": -0.03}, {"member": "O in place of N (built at N113), in the electrode's outer plane at interface 1: Ti95, bonded to the added O, with bonds to five N and one O", "r²SCAN": 0.13, "LAK": 0.12, "PBEsol": 0.14}], "agreement": {"margin": 0.1, "all methods": {"on_each_member's_sign": {"agree": 1, "disagree": 0, "too_close_to_tell": 1}, "on_each_pair's_order": {"agree": 1, "disagree": 0}}, "LAK against r²SCAN": {"on_each_member's_sign": {"agree": 1, "disagree": 0, "too_close_to_tell": 1}, "on_each_pair's_order": {"agree": 1, "disagree": 0}, "mean_difference": -0.01, "mean_absolute_difference_as_percent_of_the_mean_size": null, "mean_absolute_difference_in_changes_between_members_as_percent_of_their_mean_size": 0.0}, "PBEsol against r²SCAN": {"on_each_member's_sign": {"agree": 1, "disagree": 0, "too_close_to_tell": 1}, "on_each_pair's_order": {"agree": 1, "disagree": 0}, "mean_difference": 0.01, "mean_absolute_difference_as_percent_of_the_mean_size": null, "mean_absolute_difference_in_changes_between_members_as_percent_of_their_mean_size": 0.0}}}]}